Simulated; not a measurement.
{"formula": "Y2CrCoSi2C", "space_group": "Cm", "property": "relaxed structure and formation energy", "method": {"name": "r²SCAN", "program": "dft", "known_error": "On magnetic metals in our tests, it missed measured formation enthalpies by 0.08 eV per atom and volumes by 2% on average. Its competing phases and elements may have used one too. Put on one zero, their energies agreed within 0.13 meV per atom in nine of ten, but about one magnetic run in fifty ended in another state."}, "notes": ["A learned potential took the relaxation's first steps, and DFT finished it. No distortion of lower symmetry was looked for, except any that an order of spins or orbitals brings, so the crystal may be unstable against one.", "The hull is built from a list of measured and predicted phases of these elements, in the same method. Most of those were relaxed by a learned potential and then loosely by DFT, which in a few left the potential's cell as it was.", "In our tests the cohesive energies of 22 transition metals missed by 0.4 eV per atom on average, and a compound carries its elements' errors in proportion.", "The states at the Fermi level are averaged over about 0.1 eV.", "A label such as Y1 counts that element's sites, in the structure's order.", "Our list of phases has no other structure of this formula, so none was compared.", "r²SCAN puts the magnetic metals Cr, Fe and Co too low in energy beside many of their compounds, so one that has been made can seem unstable, most of all where that element is among its competing phases. In our tests, the formation energies of CoSb, Co₂P, Zr₂Co, HfCo₂, FeGe, FeSi and Cr₃Si lay about 0.1 to 0.2 eV per atom above measured ones, but those of Pt's alloys with Cr or Fe (CrPt₃, FePt, FePt₃ and Fe₃Pt) lay about as far below.", "r²SCAN can give a metal moments that are too large, or that the real one lacks, and can choose the wrong order."], "values": {"formation_energy_eV_per_atom": -0.628, "energy_above_hull_meV_per_atom": 11, "cohesive_energy_eV_per_atom": 5.4, "band_gap_eV": 0.0, "states_at_fermi_level_per_eV_per_atom": 0.4, "unenhanced_sommerfeld_coefficient_mJ_per_K2_per_mol_of_atoms": 0.93, "density_g_per_cm3": 5.35, "volume_Å3_per_atom": 15.84, "magnetic_order": "ferrimagnetic", "kind_of_order_is_decided_in_this_method": true, "net_moment_μB_per_formula_unit": 1.1, "dimensions_of_bonding": 3, "is_polar": true, "nearest_neighbours_Å": {"Cr–C": 1.81, "Co–C": 1.84, "Co–Si": 2.3, "Y–C": 2.57}, "neighbours": {"Y1 and Y2": "2 C at 2.57 Å (99° apart), 5 Si at 2.97 to 3.09 Å, 3 Co at 3.06 to 3.26 Å, 3 Cr at 3.04 to 3.26 Å and 3 Y at 3.32 to 3.69 Å [more Si from 3.55 Å]", "Cr": "1 C at 1.81 Å, 3 Si (2 at 2.37 and 1 at 2.38 Å), 2 Co at 2.86 Å and 6 Y at 3.04 to 3.26 Å", "Co": "1 C at 1.84 Å, 3 Si (2 at 2.30 and 1 at 2.34 Å), 2 Cr at 2.86 Å and 6 Y (2 at 3.06, 1 at 3.15 and 3 at 3.26 Å)", "Si1": "2 Co at 2.30 Å, 1 Cr at 2.38 Å, 1 Si at 2.63 Å and 5 Y (1 at 2.97, 2 at 3.04 and 2 at 3.08 Å) [1 more Y at 3.55 Å]", "Si2": "1 Co at 2.34 Å, 2 Cr at 2.37 Å, 1 Si at 2.63 Å and 5 Y (2 at 2.99, 2 at 3.04 and 1 at 3.09 Å) [1 more Y at 3.66 Å]", "C": "1 Cr at 1.81 Å, 1 Co at 1.84 Å (Cr–C–Co 180°) and 4 Y at 2.57 Å [CCrCoY₄ octahedron, angles 81 to 99°]"}, "shortest_distances_of_other_pairs_Å": {"Cr–Cr": 3.92, "Co–Co": 3.92}, "lowest_mixture_of_other_formulas": [{"formula": "Y2Cr2Si2C", "space_group": "C2/m", "share_of_atoms": 0.401, "formation_energy_eV_per_atom": -0.595, "structure_is_from": "Alexandria"}, {"formula": "YCo2Si2", "space_group": "I4/mmm", "share_of_atoms": 0.357, "formation_energy_eV_per_atom": -0.76, "structure_is_from": "the Materials Project"}, {"formula": "Y12Cr5C15", "space_group": "P-62m", "share_of_atoms": 0.181, "formation_energy_eV_per_atom": -0.419, "structure_is_by_analogy": true}, {"formula": "YSi", "space_group": "Cmcm", "share_of_atoms": 0.046, "formation_energy_eV_per_atom": -0.9, "structure_is_from": "the Materials Project"}, {"formula": "Y15Si9C", "space_group": "P6_3mc", "share_of_atoms": 0.014, "formation_energy_eV_per_atom": -0.794, "structure_is_by_analogy": true}], "energy_above_that_mixture_meV_per_atom": 11}, "structure": {"cell": {"a": 10.698, "b": 3.916, "c": 6.84, "beta": 129.31}, "sites": [["Y", "2a", 0, 0, 0], ["Y", "2a", 0.1237, 0, 0.5843], ["Cr", "2a", 0.3619, 0, 0.1993], ["Co", "2a", 0.7651, 0, 0.3838], ["Si", "2a", 0.4011, 0, 0.5829], ["Si", "2a", 0.7073, 0, 0.9909], ["C", "2a", 0.5626, 0, 0.2924]], "relaxed_in": "r²SCAN", "before_relaxation": {"source": "a calculated one from the Open Quantum Materials Database", "space_group": "Cm", "cell": {"a": 10.7, "b": 3.923, "c": 6.831, "beta": 129.17}, "sites": [["Y", "2a", 0, 0, 0], ["Y", "2a", 0.1264, 0, 0.5876], ["Cr", "2a", 0.3636, 0, 0.2016], ["Co", "2a", 0.7674, 0, 0.3874], ["Si", "2a", 0.4038, 0, 0.5852], ["Si", "2a", 0.7107, 0, 0.9953], ["C", "2a", 0.5633, 0, 0.2936]]}}, "notes_on_the_results": {"notes": ["The formation energy is relative to hcp Y (ferromagnetic in r²SCAN, unlike the real metal; the moments lower that metal by about 40 meV per Y atom), antiferromagnetic bcc Cr, ferromagnetic fcc Co (lower in r²SCAN than its usual form), diamond Si and graphite."]}, "run_times": {"relaxation_and_ground_state": ["The learned potential PET-OMat, first guess at the structure, which DFT may not use (7 atoms): 10 s on 4 vCPUs (AMD EPYC).", "r²SCAN single point (7 atoms, 96 k-points, spin-polarised): 37 s on 4 vCPUs (AMD EPYC).", "r²SCAN single point, 6 runs (spin-polarised, light settings): from 31 s (14 atoms, 200 k-points) to 89 s (14 atoms, 180 k-points) on 16 vCPUs (AMD EPYC), summing to 5.4 min.", "r²SCAN relaxation, 4 runs: from 20 s (7 atoms, 360 k-points, 7 steps) to 43 s (7 atoms, 360 k-points, spin-polarised, 9 steps) on 16 vCPUs (AMD EPYC), summing to 2.1 min.", "r²SCAN single point (7 atoms, 400 k-points, light settings): 17 s on 4 vCPUs (AMD EPYC).", "r²SCAN single point, 19 runs (spin-polarised): from 10 s (7 atoms, 360 k-points, light settings) to 50 s (14 atoms, 576 k-points) on 16 vCPUs (AMD EPYC), summing to 7.6 min.", "r²SCAN single point with band energies (7 atoms, 1,152 k-points, bands at 516 k-points, spin-polarised): 50 s on 16 vCPUs (AMD EPYC).", "Together these used 4.3 vCPU-hours."]}}